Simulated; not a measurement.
{"formula": "MnTeSe4", "space_group": "C2/m", "property": "lattice thermal conductivity", "of": {"temperature_K": 300}, "method": {"name": "the phonons' Boltzmann equation with three-phonon, four-phonon and isotope scattering but none by electrons or spins, and wave-like tunnelling between branches, on forces from r²SCAN+rVV10", "program": "The DFT code, phono3py 4.13 and FourPhonon 1.3, with our own scripts for the force constants", "known_error": "In our test on six metals, against the lattice's part in published calculations that have the electrons' scattering, three came within 15% and three were about 2 to 4 times too high, and four carbides and nitrides that we checked for their high values were 4 to 9 times too high."}, "notes": ["The crystal is taken as perfectly ordered, and any mixing of its elements on one kind of site, as in a solid solution, would usually lower the conductivity, and greatly if their masses differ widely.", "The conductivity is a mean over directions, for the perfect lattice as it is at 0 K, whether or not that survives to this temperature.", "The force constants were fitted to the forces in 244 randomly displaced supercells, without the long-range forces of Born charges, which need a gap.", "Across weak bonds the value is the least sure: in three layered crystals, other random supercells moved it by 11 to 24%, and the ratio of the best direction to the worst by up to 37%.", "The forces are those of the ferromagnetic state that was calculated, at 0 K. Heat that the spins carry is left out, and so is their scattering of phonons. That scattering would lower the lattice's part, above all where the spins are disordered.", "The strongest bonds set the cubic forces' share, which says little of a loosely held atom.", "The carriers' medians are weighted by the heat that each mode carries, and that of the free path needn't be the product of the other two. These medians follow whichever modes still carry the heat, so more scattering can raise them.", "The carriers' speed along a direction is only its part that way, and the figures that name no direction are of the mean.", "Branches are counted from the lowest at each wavevector.", "The phonons' mesh has 2,090 wavevectors, and a listed mode's share of the heat is that of all its equivalent wavevectors together. The modes nearest Γ also stand for the longer waves that the mesh misses, so their shares, and those of the lowest frequencies, depend on the mesh.", "Tunnelling between branches is in the conductivity, and is left out of the shares of the heat and of the medians.", "The grains' walls are taken to scatter every phonon. The values by axis within one grain include tunnelling.", "An element's sites are numbered in the order in which the structure lists them.", "The heat capacity and the diffusivity too are the vibrations' alone.", "The supercells' electrons are smeared by 0.2 eV, which weakens any anomaly that comes from the Fermi surface.", "Wavevectors q are in the reciprocal axes of the conventional cell.", "The values leave out spin–orbit coupling.", "The remaining notes are on the crystal's structure and ground state.", "Without a U, r²SCAN+rVV10 can turn an insulating sulfide or selenide with moments into a metal, as r²SCAN did GaV₄S₈ in our tests, though most such metals had no gap in HSE06 either.", "r²SCAN+rVV10 can give a metal moments that are too large, or that the real one lacks, and can choose the wrong order."], "values": {"conductivity_W_per_m_K": 5.2, "conductivity_by_axis_W_per_m_K": {"a": 2.4, "b": 8.0, "c": 6.7}, "principal_conductivities_W_per_m_K": [1.0, 6.7, 8.0], "isotopically_pure_conductivity_W_per_m_K": 5.3, "conductivity_in_100_nm_grains_W_per_m_K": 3.7, "conductivity_by_axis_within_one_100_nm_grain_W_per_m_K": {"a": 1.5, "b": 5.9, "c": 4.5}, "frequency_below_which_heat_is_carried_in_100_nm_grains_cm-1": {"50%": 57, "90%": 130}, "percent_of_heat_by_the_lowest_three_branches_in_100_nm_grains": 61, "lattice_thermal_diffusivity_mm2_per_s": 3.2, "isochoric_heat_capacity_MJ_per_m3_K": 1.64, "heat_carriers": {"median_free_path_nm": 30, "median_speed_km_per_s": 2.0, "median_lifetime_ps": 12, "percent_of_heat_capacity_that_carries_half_the_heat": 2.8}, "heat_carriers_along_the_best_direction": {"median_speed_km_per_s": 1.6, "median_lifetime_ps": 11, "percent_of_heat_capacity_that_carries_half_the_heat": 2.6}, "heat_carriers_along_the_worst_direction": {"median_speed_km_per_s": 0.89, "median_lifetime_ps": 36, "percent_of_heat_capacity_that_carries_half_the_heat": 0.28}, "frequency_below_which_heat_is_carried_cm-1": {"50%": 46, "90%": 105}, "percent_of_heat_by_frequency_cm-1": {"0 to 20": 14, "20 to 40": 27, "40 to 60": 24, "60 to 80": 16, "80 to 100": 8, "100 to 120": 2, "120 to 140": 2, "140 to 160": 2, "over 160": 4}, "percent_of_heat_by_branch": {"1": 15, "2": 25, "3": 30, "4": 12, "5": 7, "6": 2, "7 to 18": 10}, "modes_that_carry_the_most_heat": [{"branch": 3, "at": "q = (0, 0, 1/11)", "equivalent_wavevectors": 2, "frequency_cm-1": 19, "speed_km_per_s": 3.9, "lifetime_ps": 150, "percent_of_heat": 2.4}, {"branch": 3, "at": "q = (1/5, 1/19, −1/11)", "equivalent_wavevectors": 4, "frequency_cm-1": 27, "speed_km_per_s": 3.9, "lifetime_ps": 63, "percent_of_heat": 1.7}, {"branch": 3, "at": "q = (1/5, 0, −1/11)", "equivalent_wavevectors": 2, "frequency_cm-1": 21, "speed_km_per_s": 4.0, "lifetime_ps": 76, "percent_of_heat": 1.3}, {"branch": 3, "at": "q = (0, 1/19, 1/11)", "equivalent_wavevectors": 4, "frequency_cm-1": 28, "speed_km_per_s": 4.0, "lifetime_ps": 46, "percent_of_heat": 1.2}, {"branch": 2, "at": "q = (1/5, 0, −1/11)", "equivalent_wavevectors": 2, "frequency_cm-1": 10, "speed_km_per_s": 2.2, "lifetime_ps": 230, "percent_of_heat": 1.1}, {"branch": 3, "at": "q = (0, 1/19, 0)", "equivalent_wavevectors": 2, "frequency_cm-1": 19, "speed_km_per_s": 4.1, "lifetime_ps": 71, "percent_of_heat": 1.1}, {"branch": 3, "at": "q = (1/5, 1/19, 0)", "equivalent_wavevectors": 4, "frequency_cm-1": 23, "speed_km_per_s": 3.7, "lifetime_ps": 47, "percent_of_heat": 1.1}, {"branch": 3, "at": "q = (1/5, 0, 0)", "equivalent_wavevectors": 2, "frequency_cm-1": 13, "speed_km_per_s": 2.2, "lifetime_ps": 160, "percent_of_heat": 0.8}], "heat_capacity_weighted_anharmonic_linewidth_percent_of_frequency": 1.6, "cubic_forces_at_classical_thermal_displacements_percent_of_harmonic": 19, "four_phonon_percent_of_heat_carrying_phonons_scattering": 7, "tunnelling_percent_of_conductivity": 2}, "structure": {"cell": {"a": 13.494, "b": 3.736, "c": 6.57, "beta": 118.49}, "sites": [["Mn", "2a", 0, 0, 0], ["Te", "2d", 0, 0.5, 0.5], ["Se", "4i", 0.1319, 0, 0.8286], ["Se", "4i", 0.377, 0, 0.7373]], "relaxed_in": "r²SCAN+rVV10", "starting_structure": "a calculated one from the Alexandria database"}, "ground_state": {"method": "r²SCAN+rVV10", "program": "dft", "energy_above_hull_meV_per_atom": 50, "magnetic_order": "ferromagnetic"}, "notes_on_the_results": {"notes": ["The direction of the lowest principal value lies along the normal to b and c.", "In r²SCAN+rVV10 the crystal has no gap, or one of under 0.1 eV. Heat that electrons carry, which is most of a good metal's, is left out, and so is their scattering of phonons. In our test, InAs, InSb and black phosphorus, whose calculated gaps are under 0.1 eV, came within 13% of their measured conductivities. Cu, TiC and θ-TaN came within 15% of the lattice's part in published calculations that have that scattering, but W was 4 times as high. Al was about 2 to 3.5 times as high as published even without it. TiN, HfN, TaC and NbC, which were checked for their high values, were 4 to 9 times as high as published lattice parts.", "The conductivity would be 9% higher without four-phonon scattering, and 6% lower in the relaxation-time approximation.", "Our own correction for the longest sound waves, which phono3py's mesh samples poorly, gives 7% of the conductivity.", "By the fitted force constants, the lowest optical mode at Γ is 65 cm⁻¹, with 66% of its kinetic energy on Se (41% on Se2 and 25% on Se1), 22% on Te and 12% on Mn; and the lowest mode of the waves that double the cell, at q = (1, 0, 1/2), is 17 cm⁻¹, with 60% of its kinetic energy on Se (42% on Se1 and 17% on Se2) and 40% on Te. Under 40 cm⁻¹ the fit can be off by tens of cm⁻¹, and can hide a weak instability. A mode can be low because its atoms are heavy, so these shares needn't show which atom is held most loosely.", "A separate calculation of its harmonic spectrum, by frozen waves, found no imaginary mode at its own wavevectors."]}, "run_times": {"this_property": ["Drawing of randomly displaced supercells: 2 s on 4 vCPUs (AMD EPYC).", "r²SCAN+rVV10 single point, 248 runs (spin-polarised): from 17 s (18 atoms, 48 k-points) to 89 s (30 atoms, 60 k-points) on 16 vCPUs (AMD EPYC), summing to 2.8 h.", "phono3py and FourPhonon, phonon Boltzmann transport with three-phonon scattering and randomly sampled four-phonon processes, after a fit of force constants to given forces (6 atoms, 2,090 three-phonon q-points): 5.4 min on 16 vCPUs (AMD EPYC).", "Together these used 46 vCPU-hours."]}}